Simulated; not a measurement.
{"formula": "C12H32CaO19", "space_group": "C2", "property": "refractive index and optical absorption", "method": {"name": "r²SCAN+rVV10 by independent particles, moved to HSE06's gap, without excitons, local fields, phonons or spin–orbit coupling", "program": "dft", "known_error": "In our tests on three crystals of molecules or rare-gas atoms the refractive index was 6 to 9% too high, partly because their relaxed cells are denser than the measured ones."}, "notes": ["The onsets rest on HSE06's gap, which is too narrow in such crystals, and leave out excitons, which lower a real edge and so take back much of that error, or reverse it. In our two tests, that gap lay 0.3 and 0.4 eV above the measured edge of absorption.", "Coordinates of k are in the reciprocal axes of the conventional cell.", "The remaining notes are on the crystal's structure and ground state.", "In a crystal of molecules, the gap in r²SCAN+rVV10 was typically 35 to 45% narrower than by G₀W₀ in our tests."], "caution": "The crystal's structure or ground state is in some doubt; see the notes after the results.", "values": {"refractive_index_at_long_wavelengths": 1.56, "electronic_permittivity": 2.44, "refractive_index_at_589_nm": 1.57, "refractive_index_at_589_nm_by_polarisation": {"at 5° from c": 1.55, "along b": 1.57, "nearly perpendicular to the bc plane": 1.6}, "birefringence_at_long_wavelengths": 0.049, "birefringence_at_589_nm": 0.051, "abbe_number": 73, "onset_of_direct_absorption_at_1_per_μm_eV": 6.57, "onset_above_band_gap_eV": 0.08, "onset_of_direct_absorption_at_10_per_μm_eV": 7.75, "direct_absorption_at_589_nm_per_μm": 0, "efficiency_of_an_ideal_solar_cell_0.5_μm_thick_by_direct_absorption_percent": 0.0}, "structure": {"cell": {"a": 12.46, "b": 7.601, "c": 10.568, "beta": 94.82}, "sites": [["Ca", "2a", 0, 0.0105, 0], ["H", "4c", 0.0189, 0.9114, 0.2618], ["H", "4c", 0.0623, 0.2538, 0.3275], ["H", "4c", 0.0506, 0.3938, 0.9583], ["H", "4c", 0.001, 0.6102, 0.6219], ["H", "4c", 0.0854, 0.314, 0.5514], ["H", "4c", 0.0918, 0.5318, 0.7136], ["H", "4c", 0.1076, 0.9215, 0.7743], ["H", "4c", 0.1, 0.4957, 0.2105], ["H", "4c", 0.1199, 0.6739, 0.9744], ["H", "4c", 0.1593, 0.5176, 0.4425], ["H", "4c", 0.1881, 0.1451, 0.354], ["H", "4c", 0.1588, 0.012, 0.5597], ["H", "4c", 0.2012, 0.2136, 0.7095], ["H", "4c", 0.1758, 0.8144, 0.4075], ["H", "4c", 0.2261, 0.2006, 0.9348], ["H", "4c", 0.2187, 0.293, 0.1454], ["C", "4c", 0.1385, 0.2517, 0.3868], ["C", "4c", 0.1968, 0.4252, 0.3798], ["C", "4c", 0.1853, 0.5027, 0.2457], ["C", "4c", 0.2141, 0.7729, 0.1137], ["C", "4c", 0.2165, 0.6979, 0.2477], ["C", "4c", 0.2533, 0.466, 0.8843], ["O", "2a", 0, 0.3202, 0], ["O", "4c", 0.0382, 0.9751, 0.7876], ["O", "4c", 0.0586, 0.5249, 0.6267], ["O", "4c", 0.1207, 0.213, 0.5152], ["O", "4c", 0.1106, 0.7526, 0.0465], ["O", "4c", 0.1538, 0.5023, 0.8703], ["O", "4c", 0.1432, 0.7904, 0.3212], ["O", "4c", 0.173, 0.0793, 0.1039], ["O", "4c", 0.1937, 0.8965, 0.5733], ["O", "4c", 0.2491, 0.4113, 0.162]], "relaxed_in": "r²SCAN+rVV10", "starting_structure": "a measured one from the Crystallography Open Database"}, "ground_state": {"method": "r²SCAN+rVV10", "program": "dft", "energy_above_hull_meV_per_atom": 148, "magnetic_order": "none"}, "notes_on_the_results": {"notes": ["Every transition is moved up by 1.30 eV, which makes the least direct gap 6.57 eV, as in HSE06. The band gap in HSE06 is 6.49 eV, and without phonons nothing is absorbed between the two.", "The transition across r²SCAN+rVV10's least direct gap, at a point near k = (0.06, 0.23, −0.42), is weak: its Kane energy 2|p|²/m is 0.13 eV, as a mean over polarisations. The first transition at that point whose mean Kane energy is 1 eV or more lies 3.02 eV higher.", "The polarisations' onsets lie close together: their spread, from where one reaches 1 per μm to where all do, is 0.05 eV.", "Up to 14 eV, the mean ε₂, smoothed by 0.1 eV, has peaks of 0.34 at 6.7 eV and 1.4 at 8.1 eV.", "The remaining notes are on the crystal's structure and ground state.", "The crystal's relaxation moved far from the starting structure.", "Started from a learned potential's guess instead, DFT relaxes the crystal into another form, with space group C2 and 7.84 Å³ per atom, which is 5 meV per atom lower, and which the energy above the hull doesn't count."]}, "run_times": {"this_property": ["HSE06 single point with band energies (64 atoms, 16 k-points, bands at 5 k-points): 53 s on 16 vCPUs (AMD EPYC).", "r²SCAN+rVV10 single point with independent-particle optics (64 atoms, 36 k-points, 242 bands, k·p interpolation between the k-points): 57 s on 16 vCPUs (AMD EPYC).", "r²SCAN+rVV10 single point with independent-particle optics (64 atoms, 36 k-points, 1 k-point for the optics, 101 empty bands): 32 s on 16 vCPUs (AMD EPYC).", "Together these used 38 vCPU-minutes."]}}